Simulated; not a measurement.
{"formula": "SrGa2Sn4", "space_group": "Cmmm", "property": "Mössbauer parameters", "of": {"nucleus": "119Sn"}, "method": {"name": "r²SCAN", "program": "dft", "known_error": "In our tests its isomer shifts missed 27 measured ones by 0.12 mm/s on average, and its splittings were typically a quarter off, and too large for tin(II)."}, "notes": ["The parameters are for atoms at rest. Velocities are for the γ ray of 23.87 keV. The splitting has the sign of eQVzz, for the excited level's tabulated quadrupole moment Q of −132 mb (Stone, IAEA, INDC(NDS)-0833, 2021). A site's number counts its element's sites in the structure's order.", "The isomer shift is against CaSnO₃ or SnO₂, from the density at the nucleus by a straight line that is fitted to the measured shifts of 27 sites. How well it ranks similar crystals hasn't been tested.", "Spin–orbit coupling is left out, which can move the gradients at and beside Sn. In our tests it moved some heavy elements' by next to nothing, and Bi's in Bi₂Se₃ by over half.", "The remaining notes are on the crystal's structure and ground state.", "r²SCAN puts grey tin, the reference for Sn, about 0.1 eV per atom too far below white tin, the metal (against the real difference in Mehl et al., arXiv:2010.07168). So a metal's formation energy can be about 0.1 eV too high for each Sn atom, as our fit to measured intermetallics also finds, with a wide scatter. That changes its energy above the hull only where elemental Sn is a competing phase."], "values": {"sites": {"Sn1": {"isomer_shift_mm_per_s": 2.75, "quadrupole_splitting_mm_per_s": 0.47, "Vzz_1e21_V_per_m2": -5.68, "asymmetry": 0.06, "Vzz_axis": "along b"}, "Sn2": {"isomer_shift_mm_per_s": 2.77, "quadrupole_splitting_mm_per_s": 0.43, "Vzz_1e21_V_per_m2": -5.21, "asymmetry": 0.03, "Vzz_axis": "along b"}}, "mean_isomer_shift_mm_per_s": 2.76}, "structure": {"cell": {"a": 4.458, "b": 19.333, "c": 4.461}, "sites": [["Sr", "2a", 0, 0, 0], ["Ga", "4j", 0, 0.4345, 0.5], ["Sn", "4i", 0, 0.3391, 0], ["Sn", "4j", 0, 0.1629, 0.5]], "relaxed_in": "r²SCAN", "starting_structure": "a calculated one from the Alexandria database"}, "ground_state": {"method": "r²SCAN", "program": "dft", "energy_above_hull_meV_per_atom": 161, "magnetic_order": "none"}, "notes_on_the_results": {"notes": ["At Sn2, a coarser mesh of k-points changes the quadrupole splitting by 0.03 mm/s.", "By Löwdin's projections, Sn1's valence shell holds 1.58 s and 2.33 p electrons, of which the p orbital along the axis of Vzz holds 0.85 electrons, and the two across it 0.74 each on average; Sn2's valence shell holds 1.59 s and 2.32 p electrons, of which the p orbital along the axis of Vzz holds 0.85 electrons, and the two across it 0.74 each on average. These counts move charge from anions to cations, so they compare only between sites with like neighbours, and to about 0.03 electron. In our tests an imbalance of under 0.2 electron followed the gradient poorly. In a few test crystals an s electron was worth about +3.6 mm/s of shift, and a p electron −0.4."]}, "run_times": {"this_property": ["r²SCAN single point with electric field gradients, 2 runs (7 atoms): 15 s (1,944 k-points) and 19 s (1,050 k-points) on 16 vCPUs.", "r²SCAN single point (7 atoms, 560 k-points): 46 s on 4 vCPUs (Intel Xeon).", "Together these used 12 vCPU-minutes."]}}